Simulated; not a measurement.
{"formula": "YBiO4", "space_group": "P2/c", "property": "point defect", "of": {"defect": "interstitial H"}, "method": {"name": "DD-RSH-CAM supercell at one k-point, with the atoms held where r²SCAN left them after a search in PBEsol, and corrected for its size", "program": "VASP 6.6.1, with our DFT code for the band gap and the permittivities, and pydefect 0.10.1 for the correction", "known_error": "Hydrogen's levels were 0.13 eV from measured ones on average in eight semiconductors."}, "notes": ["Charges from +1 to −1 were calculated, in a supercell of 72 atoms whose images lie 9.6 Å apart. There, at one mean-value k-point, away from Γ, VASP relaxed twelve defect structures with PBEsol, and then, with r²SCAN, the best at each charge that the defect held. A relaxation stops, often at its first step in the second functional, once it is predicted to gain under 4 meV more in the first or 8 meV in the second, and that gain is counted. One that runs out of steps may have up to 50 meV left. The size correction (after Kumagai and Oba) uses a static permittivity of 18 to 32 by axis.", "Only its likeliest places were calculated, so a lower one may have been missed. Only the nearest neighbours are listed, so longer bonds may be left out.", "The remaining notes are on the crystal's structure and ground state.", "The gap in r²SCAN is typically 20 to 30% too narrow, by our tests."], "caution": "Some of these results are doubtful; see the notes after them.", "values": {"host_band_gap_eV": 3.04, "stable_charges": [1, 0], "transition_levels": [{"charges": "+1/0", "above_valence_band_eV": 3.03, "below_conduction_band_eV": 0.01, "kind": "shallow donor"}]}, "structure": {"cell": {"a": 5.251, "b": 5.509, "c": 5.469, "beta": 94.39}, "sites": [["Y", "2e", 0, 0.2341, 0.25], ["Bi", "2f", 0.5, 0.7147, 0.25], ["O", "4g", 0.2442, 0.0593, 0.5709], ["O", "4g", 0.2529, 0.4508, 0.9779]], "relaxed_in": "r²SCAN", "starting_structure": "a calculated one, made by putting other elements into a structure from the Materials Project or the Crystallography Open Database and relaxing it with the learned potential PET-OMat"}, "ground_state": {"method": "r²SCAN", "program": "our DFT code", "energy_above_hull_meV_per_atom": 0, "magnetic_order": "none"}, "notes_on_the_results": {"notes": ["VASP then ran DD-RSH-CAM on four of the defect's structures and on the perfect cell, with the atoms held. Those are the states that were stable in r²SCAN or might become so, and the hybrid hasn't tested any other charge. The valence-band top is the perfect cell's highest level, moved by r²SCAN's step from its k-point to the true top, and the gap of 3.0 eV is DD-RSH-CAM's by our DFT code. These values leave out spin–orbit coupling, which widens the ground state's gap by 0.03 eV. DD-RSH-CAM's share of exact exchange falls from 100% at short range to 18% at long range, which is the inverse of the crystal's electronic permittivity, and is half way between at 0.3 Å.", "As the Fermi level rises through the gap, the defect's charge goes from +1 to 0. (+1/0) is shallow: no deeper state of its electron was found, and a hydrogen-like model with a calculated band mass of 0.4 free-electron masses binds it by roughly 0.011 eV. No negative state was found to be stable in the gap (though the crossing (+1/−1) lies only 0.15 eV inside the conduction band).", "Counting from the valence-band top, the study from r²SCAN's energies, in HSE06's gap of 2.2 eV, has (+1/0) shallow, about 0.011 eV from the conduction-band bottom by a hydrogen-like model.", "At a charge of +1, it has 1 O at 1.02 Å.", "At a charge of −1, DD-RSH-CAM leaves a force of 0.9 eV/Å, net of any in the perfect cell, on an atom of a localised state that misses being stable by 0.32 eV, so that state might gain up to some tenths of an eV by relaxing.", "These further numbers aren't settled. Another state at a charge of 0 isn't counted, since some of the charge is in a band. If it is counted, then by DD-RSH-CAM's own states, at +1, 0 and −1, (+1/0) lies 0.37 eV inside the conduction band. The energy of so spread an electron depends on the cell. At its one k-point, the perfect crystal's lowest empty level lies 0.62 eV above the conduction-band bottom, and the electron gains up to 0.33 eV by exchange with itself.", "A shallow level's depth isn't the hybrid's own, since the model takes its mass and permittivity from the study in r²SCAN. In our tests on nine oxides of Zn, Cd or main-group metals, DD-RSH-CAM's gap was always wider than the measured one, by 0.7 eV on average. So this gap may be too wide, and levels may lie nearer one edge or both than is given."]}, "run_times": {"this_property": ["Our DFT code, r²SCAN DFPT permittivity and Born charges with their ground state (12 atoms, 150 k-points, further k-points of its own for the field's response): 91 s on 16 vCPUs (AMD EPYC).", "Our DFT code, RPA@r²SCAN dielectric matrix at one q-point with its ground state (12 atoms, 4 k-points, 658 empty bands, 150 eV screening cutoff): 13 s on 16 vCPUs (AMD EPYC).", "Our DFT code, DD-RSH-CAM single point (12 atoms, 90 k-points): 66 s on 16 vCPUs (AMD EPYC).", "Our DFT code, DD-RSH-CAM's screened stand-in single point with band energies (12 atoms, 90 k-points, bands at 1 k-point): 71 s on 16 vCPUs (AMD EPYC).", "Our DFT code, r²SCAN single point (12 atoms, 60 k-points): 5 s on 4 vCPUs (Intel Xeon 6975P-C).", "Our DFT code, HSE06 single point with band energies (12 atoms, 90 k-points, bands at 1 k-point): 70 s on 16 vCPUs (AMD EPYC).", "Our DFT code, r²SCAN single point with band energies (12 atoms, 126 k-points, bands at 4 k-points): 10 s on 4 vCPUs (AMD EPYC).", "Our DFT code, r²SCAN DFPT Γ-point phonons, permittivity and Born charges with their ground state (12 atoms, 150 k-points, further k-points of its own for the field's response): 2.1 min on 16 vCPUs (AMD EPYC).", "pydefect, finite-size charge corrections, 20 runs: 2 to 4 s each on 4 vCPUs, summing to 60 s.", "Its runs, timed or not, include those on the perfect crystal, and the semilocal search for the defect's structures."]}}